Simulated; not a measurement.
{"formula": "Mg2FePtO6", "space_group": "R3", "property": "phonon spectrum", "method": {"name": "harmonic phonons by finite displacements in r²SCAN+U", "program": "The DFT code for the forces and phonopy 4.13 for the dynamical matrices, with our own scripts for the force constants, their interpolation and the sums", "known_error": "In our tests on crystals that r²SCAN makes magnetic metals, the highest optical frequency at Γ, without any longitudinal shift, was typically 4% from the measured one and at worst 19% (12 crystals), but it gave a stable ferromagnet (hcp Co) a large imaginary mode in two programs. Those tests had phonopy's usual interpolation, and not this one, which hasn't been tested against measurement. It's least sure for the softest sound waves, which it can make too stiff or too soft, and so for the displacements, above all in layers, chains or molecules."}, "notes": ["The force constants are from frozen waves at 4 distinct wavevectors, on a superlattice that is at least 10 Å across.", "The electrons are smeared by 0.15 eV, which weakens any anomaly that comes from the Fermi surface.", "The sums over the modes are given whether or not the crystal survives to each temperature, and leave out anharmonicity, thermal expansion, the electrons' part and the spins' part.", "The k-points can move a metal's low modes far: in our tests a denser mesh raised one by half in one metal, and made a large imaginary one real in another.", "An instability that the Fermi surface causes between the calculated wavevectors could be missed, as could a weak one to a uniform strain.", "The Debye temperature is that of a Debye spectrum with the same mean frequency, and can lie far from the usual one, which rests on the sound waves.", "Wavevectors q are in the reciprocal axes of the conventional cell.", "The values leave out spin–orbit coupling.", "The remaining notes are on the crystal's structure and ground state.", "r²SCAN+U can choose the wrong magnetic order, or give one to a crystal that really has none."], "caution": "Some of these results are doubtful; see the notes after them.", "structure": {"cell": {"a": 5.125, "c": 13.794}, "sites": [["Mg", "3a", 0, 0, 0], ["Mg", "3a", 0, 0, 0.2838], ["Fe", "3a", 0, 0, 0.488], ["Pt", "3a", 0, 0, 0.7968], ["O", "9b", 0.0207, 0.6503, 0.0579], ["O", "9b", 0.0319, 0.3575, 0.5527]], "relaxed_in": "r²SCAN+U (U = 2.5 eV on Fe)", "starting_structure": "a calculated one, made by putting other elements into a structure from the Materials Project or the Crystallography Open Database and relaxing it with the learned potential PET-OMat"}, "values": {"has_imaginary_modes": false, "highest_frequency_cm-1": 672, "optical_frequencies_at_gamma_cm-1": [189, 234, 234, 264, 264, 282, 282, 283, 308, 320, 320, 358, 366, 366, 401, 449, 449, 466, 476, 476, 527, 572, 572, 582, 614, 614, 655], "frequencies_at_zone_boundary_cm-1": {"q = (0, 0, 3/2)": [95, 95, 143, 197, 197, 197, 243, 243, 251, 308, 308, 311, 342, 342, 344, 362, 362, 368, 439, 439, 482, 493, 493, 503, 582, 582, 588, 590, 590, 672], "q = (0, 1/2, 1)": [107, 122, 155, 168, 201, 213, 218, 238, 248, 270, 280, 307, 330, 341, 350, 367, 384, 398, 414, 423, 472, 496, 499, 505, 573, 583, 588, 609, 622, 641], "q = (1/2, 0, 1/2)": [109, 111, 147, 156, 180, 200, 237, 258, 266, 278, 288, 302, 334, 338, 343, 369, 384, 398, 409, 438, 474, 487, 496, 507, 564, 580, 593, 597, 628, 658]}, "dispersion_cm-1": {"(ζ, 0, 0)": {"ζ = 0": [0, 0, 0, 189, 234, 234, 264, 264, 282, 282, 283, 308, 320, 320, 358, 366, 366, 401, 449, 449, 466, 476, 476, 527, 572, 572, 582, 614, 614, 655], "ζ = 3/4*": [93, 103, 136, 175, 211, 213, 230, 237, 266, 280, 302, 315, 327, 335, 347, 371, 375, 387, 425, 438, 480, 487, 494, 504, 570, 583, 590, 593, 615, 659], "ζ = 3/2": [107, 122, 155, 168, 201, 213, 218, 238, 248, 270, 280, 307, 330, 341, 350, 367, 384, 398, 414, 423, 472, 496, 499, 505, 573, 583, 588, 609, 622, 641]}, "(ζ, ζ, 0)": {"ζ = 0": [0, 0, 0, 189, 234, 234, 264, 264, 282, 282, 283, 308, 320, 320, 358, 366, 366, 401, 449, 449, 466, 476, 476, 527, 572, 572, 582, 614, 614, 655], "ζ = 1/3*": [117, 125, 139, 154, 181, 214, 224, 248, 261, 269, 293, 303, 335, 341, 349, 369, 383, 397, 417, 424, 472, 484, 499, 510, 568, 581, 587, 606, 627, 649], "ζ = 1/2": [107, 122, 155, 168, 201, 213, 218, 238, 248, 270, 280, 307, 330, 341, 350, 367, 384, 398, 414, 423, 472, 496, 499, 505, 573, 583, 588, 609, 622, 641]}, "(0, 0, ζ)": {"ζ = 0": [0, 0, 0, 189, 234, 234, 264, 264, 282, 282, 283, 308, 320, 320, 358, 366, 366, 401, 449, 449, 466, 476, 476, 527, 572, 572, 582, 614, 614, 655], "ζ = 3/4*": [62, 63, 101, 189, 214, 223, 242, 253, 265, 300, 302, 317, 327, 335, 347, 363, 365, 386, 442, 445, 476, 483, 485, 514, 574, 575, 585, 604, 605, 663], "ζ = 3/2": [95, 95, 143, 197, 197, 197, 243, 243, 251, 308, 308, 311, 342, 342, 344, 362, 362, 368, 439, 439, 482, 493, 493, 503, 582, 582, 588, 590, 590, 672]}}, "density_of_states": {"bin_width_cm-1": 40, "percent_of_modes": [0, 1, 5, 4, 5, 9, 9, 7, 10, 10, 6, 4, 10, 0, 11, 6, 3]}, "mean_frequency_cm-1": 371, "mean_frequency_by_element_cm-1": {"Mg": 309, "Fe": 239, "Pt": 200, "O": 442}, "debye_temperature_of_the_mean_frequency_K": 711, "widest_gap_cm-1": 37, "branch_groups": [{"branches": 18, "range_cm-1": [0, 401], "kinetic_energy_percent": {"O": 40, "Mg": 30, "Fe": 15, "Pt": 15}}, {"branches": 2, "range_cm-1": [409, 449], "kinetic_energy_percent": {"O": 80, "Mg": 17}}, {"branches": 4, "range_cm-1": [466, 527], "kinetic_energy_percent": {"O": 90}}, {"branches": 5, "range_cm-1": [564, 630], "kinetic_energy_percent": {"O": 93}}, {"branches": 1, "range_cm-1": [641, 672], "kinetic_energy_percent": {"O": 93}}], "zero_point_energy_meV_per_atom": 69.0, "vibrational_free_energy_meV_per_atom": {"50 K": 69, "100 K": 68, "200 K": 61, "298 K": 48, "600 K": -30, "1000 K": -189}, "vibrational_entropy_J_per_K_mol_atoms": {"50 K": 0.6, "100 K": 3.1, "200 K": 10.1, "298 K": 16.8, "600 K": 31.7, "1000 K": 43.9}, "isochoric_heat_capacity_J_per_K_mol_atoms": {"50 K": 1.6, "100 K": 6.1, "200 K": 14.5, "298 K": 18.9, "600 K": 23.1, "1000 K": 24.3}, "isochoric_specific_heat_at_298_K_J_per_g_K": 0.477, "mean_on_site_force_constant_N_per_m": {"Mg": 149, "Fe": 225, "Pt": 707, "O": 203}, "rms_displacement_along_one_axis_at_298_K_Å": {"Mg": 0.073, "Fe": 0.066, "Pt": 0.051, "O": 0.073}, "rms_displacement_along_one_axis_at_0_K_Å": {"Mg": 0.05, "Fe": 0.039, "Pt": 0.025, "O": 0.053}, "rms_displacement_by_axis_at_298_K_Å": {"Mg": {"c": 0.075, "perpendicular to c": 0.072}, "Fe": {"c": 0.068, "perpendicular to c": 0.065}, "Pt": {"c": 0.054, "perpendicular to c": 0.05}, "O": {"c": 0.077, "perpendicular to c": 0.072}}}, "ground_state": {"method": "r²SCAN+U", "program": "dft", "energy_above_hull_meV_per_atom": 59, "magnetic_order": "ferromagnetic"}, "notes_on_the_results": {"notes": ["For the interpolation, each force constant is shared among its pair's periodic images, with weights that fall as the seventh power of their distance, and the shares are then adjusted to meet Born and Huang's conditions of rotational invariance and zero stress. That leaves the modes at the superlattice's own wavevectors as they were calculated.", "The zone's boundary is listed only where a wave doubles the cell. The softest mode there has 59% of its kinetic energy on Pt, 19% on O and 18% on Fe, and moves the atoms mostly perpendicular to c.", "It's calculated as a metal, without LO–TO splitting, so if the real crystal has a gap, the top of each band of modes may be too low.", "The forces are those of its calculated ferromagnetic order at 0 K.", "The dispersion's lines are in the reciprocal axes of the conventional cell, and run from Γ up to the wave that doubles the primitive cell. A point with * is interpolated, which is least sure for the lowest branches, and can make a real mode imaginary, or an imaginary one real.", "The remaining notes are on the crystal's structure and ground state.", "The Fe ions lie on a symmetry axis and, by a rough count from the net moment, may have their d level partly filled. Uniform strains that split it led to no clearly lower state, but no run started from a Jahn–Teller distortion that alternates from ion to ion. So r²SCAN+U could have missed a gap that needs such a distortion, or an order of the orbitals or charges.", "The crystal comes out as a metal with its U, which suits insulators: a U favours moments, and an order of charges or orbitals that would open a gap can be missed."]}, "run_times": {"this_property": ["r²SCAN+U single point, 93 runs (spin-polarised): from 25 s (10 atoms, 784 k-points) to 88 s (20 atoms, 392 k-points) on 16 vCPUs (AMD EPYC), summing to 98 min.", "phonopy, phonon spectrum and thermal properties from given force constants (10 atoms): 2 s on 4 vCPUs (AMD EPYC).", "phonopy, phonon spectrum and thermal properties from given force constants (10 atoms): 3 s on 1 vCPU (Intel Xeon).", "phonopy, phonon density of states from given force constants (10 atoms): 1 s on 1 vCPU (Intel Xeon).", "phonopy, phonon dispersion from given force constants (10 atoms): 1 s on 1 vCPU (Intel Xeon).", "Together these used 26 vCPU-hours."]}}